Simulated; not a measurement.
{"title": "Electromigration: the electrons' wind on dissolved Re as it jumps into a vacancy of Rh", "method": "Plane-wave PAW DFT, at 570 eV with a Fermi–Dirac smearing of 0.1 eV and no spin–orbit coupling, in a cell of 64 sites at the cold lattice. r²SCAN relaxed this named jump's ends, from shaken starts, and its path, by a nudged elastic band of five images, and searched its start and top for lower electronic states. Other routes through the crystal weren't searched here. On a spline through that band, and with no further relaxation, 19 images (half of them by symmetry) gave self-consistent Hamiltonians on 5×5×5 k-points, which the program projected on s, p and d orbitals on 2×2×2. The highest energy is that of a parabola through the top three. The wind is from our own script, and not from that program. It sets each Hamiltonian into the infinite crystal, solves for the scattered waves at the Fermi level (broadened by 0.06 eV) to all orders, fills them as a current would with one relaxation time for all, in both spins, and sums their work on the atom and its yielding neighbours. Between images it interpolates the Hamiltonians by a cubic, and takes more points of that wherever the force peaks. PBEsol and RPBE take the same path, scaled to each one's own volume of the crystal, and start from the same spin state. This is a jump in the bulk, whereas atoms in a thin line mostly move along its boundaries and faces.", "our tests": "From cells of 64 sites to ones of 108 or 125, r²SCAN's K changed by 1 to 11% for the own atoms of Al, Cu and Mo, by 9 µΩ·cm (over half of a value near zero) for Rh's, and by 40% for Ni in NiAl. From about 100 sites to twice as many, it changed by 7% for that jump and by 4% for one of Al in CuAl2. Twice as many images changed it by 2% or less for Mn in Cu and Nb in Al3Nb, by 3 and 12 µΩ·cm (17% and nearly all, of values near zero) for Ir in IrAl and Rh in RhSi, and by 6 to 48% for Co in Cu, Rh, Ir, W and Co2Si, whose electronic state seems to switch on the way. A band of 11 images changed it by at most 5% in five crooked jumps, and twice the broadening raised Mo's by 11%. On unrelaxed jumps in PBEsol, a rough second route through the program's own linear response gave the force at the top within about 15% in Cu and Al and 35% in Mo. The single relaxation time is untested, and matters most where electrons and holes nearly cancel.", "lab check": "This method missed its lab check. Against 14 firmly measured effective charges times resistivities, nearly all in noble or simple metals, the main method had the wrong sign in 1 (sodium, whose cold cell distorted), and erred by a factor of 1.7 on average, with a wrong sign counted as tenfold. Against 14 less certain ones it had the wrong sign in 4, and the factor was 3.3. In transition metals its sign was wrong in 3 of 4. Most measurements include the direct force, and laboratories differ severalfold. We found none for Ru, Mo, Rh, Ir, W or a compound.", "host": {"formula": "Rh", "structure": "fcc", "space group": "Fm-3m (225)", "a, b and c in r²SCAN, Å": [3.802, 3.802, 3.802]}, "jump": {"sites": "from the Rh site to another", "length, Å": 2.69, "in units of a, b and c": [0.0, 0.5, 0.5]}, "result": {"about": "K is the current's work over the whole jump, divided by the jump's length, the charge e and the current density. It's negative where the atom is pushed along the electrons' flow, towards the anode, and K over the metal's resistivity is the wind's part of this jump's effective charge Z*. The field's direct force isn't in it. An element's measured Z* combines all the jumps that carry it through the crystal, and a solute's also has the flow of vacancies around it.", "the wind's coefficient K, in µΩ·cm, for a current along the jump": {"r²SCAN": 130, "PBEsol": 130, "RPBE": 134}, "K with the Fermi level 0.05 eV lower and higher, in r²SCAN": [133, 125], "direction": "As calculated, with the current along the jump, the wind pushes it against the electrons' flow in each method, and their range is 3% of their mean. K's real sign may be the opposite, since this method often had the wrong sign against the few, uncertain measurements in transition metals. This record's doubts may reach the sign too.", "the size of its mean force at 10 MA/cm², in r²SCAN, eV/µm": 0.13, "the highest energy over the start, with no current, eV": {"r²SCAN": 2.71, "PBEsol": 2.83, "RPBE": 2.54}, "rates": {"about": "The common logarithm of (kT/h) exp(−E/kT), per second, for this jump once the vacancy is there, with the highest energy as E. The prefactor is assumed, so it may be a power of ten or two off. In our tests, larger cells changed such barriers by up to 7%, or by up to about 2.5 powers of ten at 105 °C.", "105 °C": {"r²SCAN": -23.2, "PBEsol": -24.8, "RPBE": -21.0}, "400 °C": {"r²SCAN": -7.1, "PBEsol": -8.0, "RPBE": -5.9}}}, "along the path, in r²SCAN": {"the atom's progress along the jump at each image, Å": [-0.02, 0.11, 0.24, 0.38, 0.53, 0.69, 0.85, 1.01, 1.18, 1.34, 1.51, 1.68, 1.84, 2.0, 2.16, 2.31, 2.45, 2.58, 2.71], "energy at each image, eV": [0.0, 0.08, 0.29, 0.6, 0.98, 1.43, 1.9, 2.32, 2.61, 2.7, 2.61, 2.32, 1.9, 1.43, 0.98, 0.6, 0.29, 0.08, 0.0], "K in each stretch between images, µΩ·cm": [196, 216, 222, 186, 116, 45, 5, 64, 149, 149, 64, 5, 45, 116, 186, 221, 218, 195], "its nearest atoms in r²SCAN, Å": {"at the start": ["1 Rh at 2.62", "5 Rh at 2.65", "5 Rh at 2.66"], "at the top": ["4 Rh at 2.45", "4 Rh at 2.87"]}, "its moment at each image, μB": [0.0, 0.0, 0.0, 0.0, 0.0, 0.0, 0.0, 0.6, 0.8, 0.9, 0.8, 0.6, 0.0, 0.0, 0.0, 0.0, 0.0, 0.0, 0.0], "the whole defect's resistivity, µΩ·cm per at.%": {"by our script, with Ziman's formula, along the jump": {"at the start": 4.29, "at the middle image": 5.65}, "at the start, as a mean over directions": {"by that formula": 4.64, "by the program's own solver, in r²SCAN": 4.63}}}, "doubts": ["Some of these results are doubtful; see the notes after them."], "series": ["The electrons' wind on dissolved Re in conductors for wiring", "The electrons' wind on atoms that jump 2.69 Å into a vacancy of Rh"], "structures, in r²SCAN": {"crystal": {"primitive vectors, Å": [[0.0, 1.9011, 1.9011], [1.9011, 0.0, 1.9011], [1.9011, 1.9011, 0.0]], "atoms, Å": ["Rh 0 0 0"], "supercell, in primitive vectors": [[4, 0, 0], [0, 4, 0], [0, 0, 4]]}, "the jump's two sites, Å": [[0.0, 0.0, 0.0], [0.0, 1.9011, 1.9011]], "the atom and its nearest at the start, from its first site": ["Re 0 -0.014 -0.014", "Rh 0 -1.869 -1.868", "Rh 1.844 1.882 0.032", "Rh 1.844 0.032 1.882", "Rh -1.844 0.033 1.882", "Rh -1.844 1.882 0.033", "Rh -1.889 0.005 -1.88", "Rh 1.889 0.005 -1.88", "Rh -1.889 -1.881 0.005", "Rh 1.889 -1.881 0.005", "Rh 0 -1.872 1.89", "Rh 0 1.89 -1.871", "Rh 0 -3.811 0.002", "Rh 0 0.002 -3.81", "Rh -3.801 0.005 0.005", "Rh 3.802 0.005 0.005", "Rh 0 0.018 3.798", "Rh 0 3.798 0.018"], "the atom and its nearest at the top, from its first site": ["Re 0 0.952 0.949", "Rh 2.047 1.908 -0.008", "Rh -2.047 1.909 -0.007", "Rh 2.045 -0.008 1.907", "Rh -2.045 -0.007 1.908", "Rh 0 1.823 -1.783", "Rh 0.001 3.685 0.078", "Rh 0 0.078 3.684", "Rh -0.001 -1.784 1.824", "Rh -1.895 -0.014 -1.866", "Rh 1.895 3.767 1.915", "Rh -1.895 3.768 1.915", "Rh 1.895 1.915 3.767", "Rh 1.896 -0.014 -1.866", "Rh -1.895 -1.866 -0.014", "Rh -1.895 1.915 3.768", "Rh 1.895 -1.866 -0.014", "Rh 0 3.786 3.786", "Rh 0 -1.885 -1.885"]}, "notes_on_the_results": {"doubts": ["The search found moments, which the wind's runs have, but the path was relaxed without them."]}, "run_times": ["r²SCAN relaxation of the perfect crystal (1 atoms): 4 s on 8 vCPUs (AMD EPYC).", "r²SCAN relaxations and nudged elastic band in the DFT code (63 atoms): 3,493 s on 16 vCPUs (AMD EPYC).", "r²SCAN single points along a jump, with their models in local orbitals, in the DFT code (63 atoms): 3,420 s on 16 vCPUs (AMD EPYC).", "PBEsol stresses of the perfect crystal, for its volume, in the DFT code (1 atoms): 6 s on 8 vCPUs (AMD EPYC).", "PBEsol single points along a jump, with their models in local orbitals, in the DFT code (63 atoms): 2,360 s on 16 vCPUs (AMD EPYC).", "RPBE stresses of the perfect crystal, for its volume, in the DFT code (1 atoms): 6 s on 8 vCPUs (AMD EPYC).", "RPBE single points along a jump, with their models in local orbitals, in the DFT code (63 atoms): 2,727 s on 16 vCPUs (AMD EPYC).", "r²SCAN residual resistivity in the DFT code (63 atoms): 547 s on 16 vCPUs (Intel Xeon 6975P-C)."]}